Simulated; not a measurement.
{"material": "amorphous Si₂₃Sb₂₁Ag₅Te₅₁", "family": "infrared chalcogenide glasses", "design": {"base": "Te", "second": "Si", "second_percent": 23, "third": "Sb", "third_percent": 21, "fourth": "Ag", "fourth_percent": 5}, "nominal_atomic_percent": {"Ag": 5.0, "Sb": 21.0, "Si": 23.0, "Te": 51.0}, "method": "One cell of this glass, which learned potentials quenched from the melt and DFT then relaxed. One cell's values scatter about the glass's. The melts were cooled under a load, which was chosen to bring six trial glasses near their measured densities. So fast a quench leaves more disorder than a real glass has, and the composition may really crystallise or unmix. VASP then calculated the cells in r²SCAN+rVV10 at one k-point, without spin. A learned potential proposes how the ions follow a strain or a field, and directions in which it slides are pinned. That can leave one cell's modulus a fifth too high. The moduli are Voigt's averages, an upper bound. Neighbours are counted within 0.4 Å of the sum of their covalent radii but not across four-membered rings, and their means are over the atoms. The mean bond length averages each kind of bond's median. The formation energy is from the elements' crystals and molecules, with no correction. The electrons' responses are plain r²SCAN's. The spectrum is of independent electrons on a finer mesh, with the empty bands raised by HSE06's shift. Tauc's line is fitted where α is 100,000 to 400,000 per cm. The index is at 1550 nm, from that spectrum alone. The index leaves out the defects' absorption, below the Tauc gap or under 0.25 eV in r²SCAN. A nearly gapless cell's index can be a fifth from the others'.", "check_against_measurements": {"summary": "Against measurements on chalcogenide films and glasses, this method's mean error, and its root-mean-square error in a change, were: density 3% low and 4% (32 cases, and 1 with no value); Young's modulus 14% low and 20% (32 cases); index 7% high and 11% (18 cases); dielectric constant κ 4% high and 24% (8 cases, and 2 with no value); Tauc gap 22% low and 29% (27 cases). Over amorphous materials of all sorts, they were 1% high and 2% for 50 bond lengths, and 1% high and 13% for 53 coordination numbers. Between like materials the Tauc gap did no better than predicting no change. There were too few cases to judge dielectric constant κ. No formation energy or thermal conductivity was compared.", "properties": {"density": {"bar": "met", "least_change_taken_as_resolved": "10%"}, "Young's modulus": {"bar": "missed, with an error in a change of 20%, against a bar of 13% and 44% for predicting no change", "least_change_taken_as_resolved": "22%"}, "refractive index": {"bar": "missed, with an error in a change of 11%, against a bar of 3.5% and 22% for predicting no change", "least_change_taken_as_resolved": "13%"}, "mean bond length": {"bar": "missed, with an error in a change of 2.7% among films, against a bar of 2% and 22% for predicting no change", "least_change_taken_as_resolved": "4%"}, "mean coordination number": {"bar": "missed, with an error in a change of 13% (15% among films), against a bar of 10% and 69% for predicting no change", "least_change_taken_as_resolved": "17%"}}, "failed": {"Tauc gap, between like materials": "an error in a change of 29%, against a bar of 9% and 24% for predicting no change"}}, "atoms_in_the_cell": {"Ag": 5, "Sb": 21, "Si": 23, "Te": 51}, "density_g_per_cm3": 5.147, "youngs_modulus_gpa": 20.33, "mean_coordination": 2.94, "mean_bond_length_angstrom": 2.688, "formation_energy_ev_per_atom": 0.057, "bulk_modulus_gpa": 16.169, "shear_modulus_gpa": 7.877, "failures": [], "structure_from_the_learned_potential": {"cubic_cell_side_angstrom": 14.653, "positions_angstrom": {"Ag": [[11.697, 7.269, 0.578], [13.159, 0.187, 5.056], [8.799, 8.624, 0.734], [0.485, 9.795, 14.284], [7.728, 3.324, 3.472]], "Sb": [[1.486, 3.458, 7.367], [6.567, 7.161, 11.165], [11.293, 1.332, 2.943], [1.982, 3.867, 0.611], [10.122, 13.768, 6.596], [4.187, 10.336, 11.573], [12.376, 13.931, 1.077], [2.596, 13.089, 9.888], [1.749, 13.842, 2.426], [8.658, 0.273, 2.204], [2.131, 10.084, 6.395], [1.45, 13.611, 12.555], [10.178, 4.53, 12.625], [9.44, 5.515, 6.873], [8.503, 6.892, 4.511], [3.486, 7.475, 1.845], [9.066, 8.844, 10.116], [2.237, 1.794, 3.633], [4.862, 3.67, 0.93], [2.72, 6.692, 10.67], [10.249, 10.955, 12.679]], "Si": [[2.993, 1.059, 12.772], [4.72, 4.194, 13.047], [7.47, 10.624, 6.344], [12.844, 9.651, 6.024], [13.888, 3.204, 6.139], [6.388, 4.907, 9.938], [5.476, 10.496, 5.039], [0.156, 6.506, 4.968], [0.045, 8.917, 2.66], [10.747, 3.593, 1.589], [12.226, 8.852, 8.139], [5.285, 7.691, 14.605], [14.167, 8.973, 9.399], [7.337, 4.328, 7.865], [8.855, 10.652, 4.46], [2.526, 3.332, 12.771], [12.104, 14.202, 11.838], [8.896, 13.057, 11.81], [8.654, 1.231, 6.048], [11.2, 7.341, 9.696], [0.168, 8.863, 5.028], [5.641, 13.448, 12.302], [4.408, 6.486, 12.79]], "Te": [[9.973, 3.214, 5.21], [0.135, 0.68, 0.573], [7.526, 12.884, 7.366], [10.251, 14.401, 10.137], [1.599, 9.358, 11.893], [2.28, 5.191, 5.258], [4.803, 8.44, 9.403], [0.754, 4.477, 11.438], [12.519, 1.545, 7.362], [14.215, 2.738, 3.653], [7.602, 14.453, 13.465], [6.874, 10.37, 2.873], [9.889, 7.273, 13.018], [6.829, 0.754, 4.35], [1.961, 6.514, 14.27], [7.804, 8.383, 7.506], [13.857, 11.957, 6.749], [3.852, 12.409, 13.825], [6.865, 11.98, 10.651], [3.773, 12.333, 5.168], [7.186, 6.385, 0.881], [8.437, 2.959, 0.783], [12.888, 12.015, 12.774], [10.127, 12.772, 3.931], [5.279, 4.909, 6.586], [14.068, 12.737, 3.549], [4.329, 0.906, 0.307], [4.195, 8.377, 5.434], [10.88, 9.084, 4.384], [2.663, 1.103, 6.322], [12.872, 9.743, 1.145], [14.023, 1.088, 11.276], [4.577, 0.56, 10.8], [7.66, 1.846, 8.269], [12.982, 7.999, 11.422], [6.117, 5.462, 3.898], [14.565, 11.484, 9.497], [10.844, 10.81, 8.896], [12.953, 5.535, 6.371], [10.992, 4.813, 9.869], [6.906, 3.412, 11.93], [14.498, 6.397, 2.467], [12.432, 4.38, 14.479], [2.244, 10.005, 1.879], [0.643, 0.326, 8.851], [10.672, 5.822, 2.842], [6.241, 9.758, 13.581], [9.489, 11.258, 0.668], [1.169, 7.6, 8.14], [11.013, 0.816, 13.682], [3.98, 4.297, 9.516]]}}, "structure_relaxed_by_dft": {"cubic_cell_side_angstrom": 14.898, "positions_angstrom": {"Ag": [[11.689, 7.855, 0.894], [13.321, 0.363, 5.223], [8.883, 8.859, 0.585], [0.526, 9.911, 14.502], [7.9, 3.381, 3.519]], "Sb": [[1.477, 3.604, 7.34], [6.68, 7.153, 11.418], [11.367, 1.366, 2.989], [1.966, 3.927, 0.579], [10.335, 14.039, 6.712], [4.256, 10.472, 11.813], [12.483, 14.235, 1.142], [2.518, 13.311, 10.079], [1.61, 14.196, 2.462], [8.757, 0.348, 2.175], [2.258, 10.146, 6.571], [1.409, 13.902, 12.777], [10.411, 4.801, 12.95], [9.601, 5.523, 7.02], [8.733, 6.972, 4.642], [3.499, 7.472, 1.828], [9.336, 9.019, 10.159], [2.172, 1.938, 3.653], [4.832, 3.623, 0.893], [2.899, 6.724, 10.806], [10.329, 11.188, 12.938]], "Si": [[2.981, 1.102, 12.927], [4.768, 4.193, 13.255], [7.692, 10.812, 6.497], [13.183, 9.766, 6.124], [14.09, 3.369, 6.151], [6.463, 4.926, 10.097], [5.686, 10.58, 5.217], [0.218, 6.676, 4.919], [0.155, 9.155, 2.707], [10.869, 3.632, 1.597], [12.58, 8.941, 8.247], [5.378, 7.697, 14.892], [14.518, 8.986, 9.551], [7.448, 4.373, 8.003], [9.124, 10.824, 4.633], [2.536, 3.401, 12.959], [12.198, 14.437, 12.072], [8.964, 13.258, 11.988], [8.848, 1.282, 6.167], [11.461, 7.473, 9.826], [0.28, 9.034, 5.08], [5.671, 13.688, 12.469], [4.535, 6.492, 13.058]], "Te": [[10.158, 3.299, 5.309], [0.015, 0.685, 0.515], [7.776, 13.064, 7.553], [10.379, 14.596, 10.333], [1.688, 9.428, 12.153], [2.314, 5.291, 5.198], [4.964, 8.48, 9.656], [0.833, 4.648, 11.592], [12.771, 1.751, 7.512], [14.38, 2.845, 3.642], [7.651, 14.673, 13.637], [7.126, 10.412, 3.075], [10.383, 7.554, 13.308], [7.039, 0.81, 4.427], [1.979, 6.578, 14.464], [7.889, 8.558, 7.676], [14.142, 12.099, 6.837], [3.851, 12.637, 13.957], [6.906, 12.154, 10.879], [3.875, 12.331, 5.325], [7.403, 6.574, 0.922], [8.533, 3.004, 0.79], [12.973, 12.187, 12.837], [10.281, 12.998, 4.071], [5.434, 4.906, 6.625], [14.186, 13.197, 3.692], [4.278, 0.873, 0.244], [4.363, 8.469, 5.599], [11.145, 9.228, 4.542], [2.465, 1.161, 6.33], [13.256, 10.133, 1.23], [14.157, 1.065, 11.494], [4.56, 0.54, 10.958], [7.838, 1.892, 8.398], [13.195, 8.17, 11.596], [6.353, 5.579, 3.968], [14.856, 11.507, 9.605], [11.109, 10.901, 8.974], [13.216, 5.765, 6.309], [11.148, 4.952, 10.141], [6.926, 3.404, 12.097], [14.656, 6.667, 2.433], [12.626, 4.302, 14.781], [2.427, 10.07, 1.848], [0.563, 0.295, 9.089], [10.811, 5.914, 2.787], [6.244, 9.824, 13.88], [9.6, 11.48, 0.678], [1.267, 7.451, 8.44], [11.11, 0.799, 13.939], [4.036, 4.355, 9.615]]}}, "run_times": ["melt and quench on the learned potential PET-MAD-S 1.6, 6 runs (100 atoms): 2,780 to 3,892 s each on 4 vCPUs (AMD EPYC, Intel Xeon).", "r²SCAN+rVV10 relaxation in VASP, 6 runs (100 atoms): 429 to 1,448 s each on 16 vCPUs (AMD EPYC, Intel Xeon).", "r²SCAN response to a field in VASP, with no result, 3 runs: 73 to 5,044 s each on 16 vCPUs (AMD EPYC, Intel Xeon).", "r²SCAN+rVV10 elastic constants in VASP, 6 runs (100 atoms): 790 to 1,219 s each on 16 vCPUs (AMD EPYC, Intel Xeon).", "HSE06 levels in VASP, 4 runs (100 atoms): 159 to 237 s each on 16 vCPUs (AMD EPYC, Intel Xeon).", "r²SCAN optical spectrum in VASP, 4 runs (100 atoms): 447 to 820 s each on 16 vCPUs (AMD EPYC, Intel Xeon).", "r²SCAN response to a field in VASP (100 atoms): 4,628 s on 16 vCPUs (AMD EPYC).", "r²SCAN+rVV10 force constants in VASP (100 atoms): 667 s on 16 vCPUs (AMD EPYC)."]}